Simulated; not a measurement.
{"step": "IrI* → Ir* + I*", "face": "IrAl(110)", "about": "Part of a network of reactions for the thermal atomic layer deposition of IrAl on itself. The slab was cut from the crystal at rev-vdW-DF2's lattice (a = 3.006 Å), and is 6.5 Å thick, with its lowest 50% of atoms held and Al and Ir outermost. In rev-vdW-DF2 it had the lowest surface energy, by only 1 to 3%, of 8 endings of 5 low-index faces that aren't polar, each in its smallest cell, at chemical potentials midway between those of the film's equilibria with its two neighbouring solids. In rev-vdW-DF2's tests of this slab with Cl, CO and an adatom, a finer k-mesh than the energies' moved an energy of adsorption by up to 0.04 eV (2.2%), a wider cell (where the site was the same) by 0.02 eV (1.0%), and more held layers by 0.08 eV (4.1%), where the percentages are of those energies' mean size.", "method": "Plane-wave PAW DFT in our DFT code. rev-vdW-DF2 made the structures and vibrations, from starts that learned potentials proposed, and r²SCAN+rVV10, optB88-vdW and RPBE are single points on those structures. optB88-vdW is close kin to rev-vdW-DF2, so their agreement shows little, and RPBE has no dispersion, so it binds large fragments too weakly. A star marks what is adsorbed. Each fragment is alone in its cell on a clean face, where a film that grows is crowded and rough. Energies are electronic, with no zero-point energy unless they say so. The slab is Al32Ir32, with its lowest 32 atoms held, in a cell of 1.02 nm² by 22.5 Å, with a dipole correction. Its k-mesh is 2×2 shifted for structures and 3×3 for energies, which are extrapolated from a Gaussian smearing of 0.2 eV. Each energy had a search for lower electronic states. rev-vdW-DF2's also tested for a magnet, and the other methods have spin only where it found one. Wavenumbers are with the slab held still, so by the reduced mass the stretch of a bond to one of its atoms is too low, by up to about half where that atom is much the lighter. Reactants and products are each at their lowest found, and apart, from runs that aren't among those timed here. Atoms count as bonded within 1.22 times the sum of their covalent radii plus 0.1 Å, and hollows of different stacking aren't told apart.", "search": "The learned potential PET-MAD began 18 scans and 40 guesses with the bonds half made, and refined the lowest, which it also tried at 24 other places. Another learned potential climbed from 32 copies of the lowest tops. DFT tried 3 of the lowest paths, and a lower one may exist. Moves between sites and conformers are taken to be faster than the step. One calculator jumped between all these structures, which is the likely cause of any warning on its trajectory's energy.", "known_errors": ["Against 15 barriers of small molecules on Ru, Rh, Ir and NiAl, derived from measurements (three are those of functionals that match molecular beams, one of them RPBE), the mean absolute error was 0.41 eV (46% of the mean size) in rev-vdW-DF2, 0.50 (55%) in r²SCAN+rVV10, 0.35 (39%) in optB88-vdW and 0.16 (18%) in RPBE. On average rev-vdW-DF2 put the 7 from the gas 0.56 eV (77%) too low, the 5 splittings on the surface 0.29 eV (31%) too low and the 3 recombinations 0.28 eV (22%) too high. In rev-vdW-DF2, 29 differences between them of over 0.2 eV (0.87 on average) were 58% off, and 86% had the right sign. So rev-vdW-DF2 missed our pass mark (0.2 eV and 25%, with differences under 50% off and 85% right in sign). RPBE met it. Trends between faces are barely tested. No measured case had a halogen, a precursor or a large ligand, or was on Mo or a silicide.", "In all 26 whole reactions that were checked against tabulated enthalpies (of metal halides, carbonyls and RuO₄), all four methods put the way from the gaseous precursor to the film too far uphill, by a mean 1.6 to 1.9 eV a molecule (47% to 57% of the mean size). Their spread doesn't show this error, and how it's shared among the steps is unknown.", "A random 162 steps were searched again on PET-MAD alone, about three times as hard and from another seed. In rev-vdW-DF2 its top was over 0.1 eV lower (about 14% of a typical barrier) in 24, and that much higher in 11. Only 10 of the lower ones were converged saddles that lead to the products, and those were at most 0.5 eV lower.", "As a test of the program alone, VASP made r²SCAN+rVV10 single points on the same structures for 1099 steps of smaller fragments without spin. Its barriers differed from our DFT code's by a mean 0.004 eV (0.6% of their mean size), and by at most 0.03."], "outcome": "The top is a saddle that was converged on DFT's forces, with a negative curvature along its mode. DFT relaxations from its two sides gave the structures before and after it. Those could stop at 0.05 eV/Å, so either may be a shelf and no true minimum.", "top_above_the_reactants_eV": {"rev-vdW-DF2": 0.34, "r²SCAN+rVV10": 0.33, "optB88-vdW": 0.36, "RPBE": 0.53, "range": "0.20 eV, 51% of their mean size (0.03 eV without RPBE)"}, "reaction_energy_eV": {"rev-vdW-DF2": 0.17, "r²SCAN+rVV10": 0.14, "optB88-vdW": 0.23, "RPBE": 0.36, "range": "0.22 eV, 98% of their mean size (0.09 eV without RPBE)", "signs": "agree"}, "rates": {"about": "By transition-state theory, at kT/h over the highest in free energy of the top and the two sides, with no tunnelling, diffusion or count of equivalent paths. Where two fragments meet, a constant is per site, and is to be multiplied by both coverages. The adsorbate's atoms vibrate harmonically on a rigid slab, with imaginary modes and those under 50 cm⁻¹ raised to that, which understates the entropy of what is loosely bound.", "°C": [200, 300, 400], "forward": {"rev-vdW-DF2_zero_point_change_to_the_top_eV": -0.01, "rev-vdW-DF2_prefactor_over_the_top_at_300_°C_per_s": "2.5e+12", "log10_rate_constant_per_s": {"rev-vdW-DF2": [8.9, 9.5, 10.0], "r²SCAN+rVV10": [9.0, 9.6, 10.0], "optB88-vdW": [8.6, 9.3, 9.8], "RPBE": [6.8, 7.8, 8.5], "range": [2.2, 1.8, 1.5], "range_without_RPBE": [0.4, 0.3, 0.2]}}, "backward": {"rev-vdW-DF2_zero_point_change_to_the_top_eV": 0.0, "rev-vdW-DF2_prefactor_over_the_top_at_300_°C_per_s": "1.7e+12", "log10_rate_constant_per_s": {"rev-vdW-DF2": [10.5, 10.8, 11.0], "r²SCAN+rVV10": [10.2, 10.6, 10.8], "optB88-vdW": [10.9, 11.1, 11.3], "RPBE": [10.5, 10.8, 11.0], "range": [0.7, 0.5, 0.5], "range_without_RPBE": [0.7, 0.5, 0.5]}}}, "in_rev-vdW-DF2": {"apart": {"IrI*": "Ir to 2 Al and 2 Ir", "Ir*": "Ir to 2 Al and 2 Ir", "I*": "I to 1 Al and 2 Ir"}, "along_the_path": {"before": {"eV_against_the_top_on_the_structures_mesh": -0.33, "parting_Ir1–I2_Å": 2.68, "bonded": "Ir to 2 Al and 2 Ir; I to 1 Al and 1 Ir"}, "top": {"eV_against_the_top_on_the_structures_mesh": 0.0, "parting_Ir1–I2_Å": 3.92, "bonded": "Ir to 2 Al and 2 Ir; I to 1 Al and 1 Ir"}, "after": {"eV_against_the_top_on_the_structures_mesh": -0.15, "parting_Ir1–I2_Å": 4.89, "bonded": "Ir to 2 Al and 2 Ir; I to 1 Al and 2 Ir"}}, "at_the_top": {"bonds_to_the_slab_Å": {"Ir1–Al(s)": [2.33, 2.34], "Ir1–Ir(s)": [2.65, 2.7], "I2–Ir(s)": [2.73], "I2–Al(s)": [2.88]}, "bader_charge_e": -1.43, "bader_charges_e": {"Ir1": -1.11, "I2": -0.32}, "work_function_eV": {"clean": 5.22, "with_it": 5.0}, "d_band_centre_of_the_bonded_atoms_when_clean_eV": -1.69, "largest_move_of_a_slab_atom_Å": 0.26, "wavenumbers_cm-1": "12i 49 69 119 121 149", "structure_Å": "Ir1 0.00 0.00 1.47; I2 -0.99 -3.70 2.32; Al(s) 0.99 1.50 -0.03; Al(s) -1.00 -1.35 -0.13; Ir(s) 1.73 -1.15 -0.18; Ir(s) -1.73 1.25 -0.19; Al(s) -2.69 -3.67 0.00; Ir(s) 0.04 -3.76 -0.21"}}, "run_times": ["a search for a fragment's poses with the learned potential PET-MAD (66 atoms): 52 s on 16 vCPUs (AMD EPYC).", "a search for a step's saddles with the learned potential PET-MAD (66 atoms): 320 s on 16 vCPUs (Intel Xeon).", "rev-vdW-DF2 search for a saddle and its ends in our DFT code, with the learned potential PET-MAD choosing the steps, 2 runs (66 atoms): 216 to 298 s each on 16 vCPUs (AMD EPYC).", "rev-vdW-DF2 relaxation of a slab in our DFT code (64 atoms): 18 s on 16 vCPUs (AMD EPYC).", "rev-vdW-DF2 single point on a slab in our DFT code, with a search for lower electronic states, 3 runs (64 to 66 atoms): 18 to 575 s each on 16 vCPUs (AMD EPYC, Intel Xeon).", "r²SCAN+rVV10 single point on a slab in our DFT code, with a search for lower electronic states, 2 runs (64 to 66 atoms): 67 to 73 s each on 16 vCPUs (AMD EPYC).", "optB88-vdW single point on a slab in our DFT code, with a search for lower electronic states, 2 runs (64 to 66 atoms): 24 to 34 s each on 16 vCPUs (AMD EPYC).", "RPBE single point on a slab in our DFT code, with a search for lower electronic states, 2 runs (64 to 66 atoms): 18 to 24 s each on 16 vCPUs (AMD EPYC).", "searches for saddles and their ends with a learned potential, and not DFT (66 atoms): 13 s on one shared H100.", "rev-vdW-DF2 force constants of an adsorbate by finite differences in our DFT code (66 atoms): 350 s on 16 vCPUs (Intel Xeon)."]}